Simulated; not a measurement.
{"formula": "LiLaSn2", "space_group": "Cmcm", "property": "orbital make-up of the electronic states", "method": {"name": "r²SCAN, with Löwdin's projections of the states", "program": "our DFT code", "known_error": "In our tests on 61 crystals, our DFT code and VASP agreed within 0.05 eV on a centre and 1 point on a share nine times in ten, but another choice of orbitals often changes a share by 10 to 60% of itself, and typically moves a centre by 0.1 eV, or by 0.3 for an early metal's d and 0.7 for a metal's p."}, "notes": ["Our DFT code projects the states on free atoms' orbitals, made orthogonal by Löwdin's method, and our own script averages over energy, so counts and shares are approximate.", "A shell's centre is the mean energy of the middle 80% of its filled states, over all its element's atoms, and its marks are the means around their 10% and 90% points. Its count includes its share of the bonds, so a formally empty shell has one too.", "Energies are from the Fermi level, and states are counted down to −12 eV, or −17 for La 5d, Sn 5s and Sn 5p. A shell may have gaps between its marks, so its centre is a mean and needn't be a level. Weight in a distant band can pull a mark far out, and the centre too.", "Densities of states are of both spins, and are converged to about 5%, except beside narrow peaks and in dips. Those at the Fermi level are averaged over about 0.1 eV, so beside a steep edge they take in its tail.", "The rest of the states lies in shells that aren't named, such as most elements' outer s, or in no orbital, as between the atoms. Most metals' empty p shells aren't projected on, so their neighbours' counts and shares take in part of that weight.", "The d shell of La is wide enough to take in part of the neighbours' states, so its weight in the filled states and at the Fermi level can be too high.", "The f shell of La is empty in the free atom, so its count is mixed in from other states, and its weight in the filled states and at the Fermi level depends much on the projection.", "These states are calculated without spin–orbit coupling, which would split Sn 5p."], "structure": {"cell": {"a": 4.615, "b": 19.304, "c": 4.542}, "sites": [["Li", "4c", 0, 0.1758, 0.25], ["La", "4c", 0, 0.3935, 0.25], ["Sn", "4c", 0, 0.0435, 0.25], ["Sn", "4c", 0, 0.7495, 0.25]], "relaxed_in": "r²SCAN", "starting_structure": "a calculated one from the Materials Project"}, "values": {"filled_shells": {"La 5d": {"electrons_per_atom": 2.2, "centre_eV": -2.14, "lower_mark_eV": -6.5, "upper_mark_eV": -0.6}, "La 4f": {"electrons_per_atom": 0.1, "centre_eV": -1.42, "lower_mark_eV": -4.3, "upper_mark_eV": -0.2}, "Sn 5s": {"electrons_per_atom": 1.4, "centre_eV": -7.63, "lower_mark_eV": -9.5, "upper_mark_eV": -4.2}, "Sn 5p": {"electrons_per_atom": 2.9, "centre_eV": -2.51, "lower_mark_eV": -5.7, "upper_mark_eV": -1.0}}, "states_at_the_fermi_level_per_eV_per_atom": 0.26, "mean_states_per_eV_per_atom_in_ranges_from_the_fermi_level": {"−1.5 to 0 eV": 0.36, "−0.3 to 0 eV": 0.22, "0 to 0.3 eV": 0.33, "0 to 1.5 eV": 0.75}, "shares_at_the_fermi_level_percent": {"La 5d": 40, "Sn 5p": 39, "La 4f": 10, "Sn 5s": 6, "the rest": 5}, "states_at_the_fermi_level_per_eV_per_atom_of_its_element": {"La 5d": 0.41, "La 4f": 0.098, "Sn 5s": 0.032, "Sn 5p": 0.2}}, "ground_state": {"method": "r²SCAN", "program": "our DFT code", "energy_above_hull_meV_per_atom": 0, "magnetic_order": "none"}, "notes_on_the_results": {"notes": ["Within 1.5 eV of the Fermi level the density of states, per eV and atom and averaged over about 0.1 eV, is highest (3.77) at the upper end of that range. Within 1.5 eV of the Fermi level it is lowest (0.16) at −0.40 eV."]}, "run_times": {"this_property": ["Our DFT code, r²SCAN single point with density of states (8 atoms, 8×8×8 k-mesh, 15×15×15 k-mesh for the density of states): 32 s on 16 vCPUs (AMD EPYC)."]}}